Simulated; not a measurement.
{"step": "CH3CCHCCH2* → CH3CCHCCH* + H*", "face": "Ni₂Al₃(10-11)", "about": "Part of a network of reactions for the thermal atomic layer deposition of Ni2Al3 on itself. The slab was cut from the crystal at rev-vdW-DF2's lattice (a = 4.023, c = 4.895 Å), and is 8.5 Å thick, with its lowest 56% of atoms held and Al outermost. In rev-vdW-DF2 it had the lowest surface energy of 27 endings of 9 low-index faces that aren't polar, each in its smallest cell, at chemical potentials midway between those of the film's equilibria with its two neighbouring solids. In rev-vdW-DF2's tests of this slab with Cl, CO and an adatom, a finer k-mesh than the energies' moved an energy of adsorption by up to 0.01 eV (0.9%), a wider cell (where the site was the same) by 0.01 eV (0.9%), and more held layers by 0.04 eV (2.9%), where the percentages are of those energies' mean size.", "method": "Plane-wave PAW DFT in our DFT code. rev-vdW-DF2 made the structures and vibrations, from starts that learned potentials proposed, and r²SCAN+rVV10, optB88-vdW and RPBE are single points on those structures. optB88-vdW is close kin to rev-vdW-DF2, so their agreement shows little, and RPBE has no dispersion, so it binds large fragments too weakly. A star marks what is adsorbed. Each fragment is alone in its cell on a clean face, where a film that grows is crowded and rough. Energies are electronic, with no zero-point energy unless they say so. The slab is Al60Ni30, with its lowest 50 atoms held, in a cell of 1.21 nm² by 25 Å, with a dipole correction. Its k-mesh is 2×2 shifted for structures and 3×3 for energies, which are extrapolated from a Gaussian smearing of 0.2 eV. Each energy had a search for lower electronic states. rev-vdW-DF2's also tested for a magnet, and the other methods have spin only where it found one. Wavenumbers are with the slab held still, so by the reduced mass the stretch of a bond to one of its atoms is too low, by up to about half where that atom is much the lighter. Reactants and products are each at their lowest found, and apart, from runs that aren't among those timed here. Atoms count as bonded within 1.22 times the sum of their covalent radii plus 0.1 Å, and hollows of different stacking aren't told apart.", "search": "The learned potential PET-MAD began 18 scans and 40 guesses with the bonds half made, and refined the lowest, which it also tried at 24 other places. Another learned potential climbed from 32 copies of the lowest tops. DFT tried 4 of the lowest paths, and a lower one may exist. Moves between sites and conformers are taken to be faster than the step. One calculator jumped between all these structures, which is the likely cause of any warning on its trajectory's energy.", "known_errors": ["Against 15 barriers of small molecules on Ru, Rh, Ir and NiAl, derived from measurements (three are those of functionals that match molecular beams, one of them RPBE), the mean absolute error was 0.41 eV (46% of the mean size) in rev-vdW-DF2, 0.50 (55%) in r²SCAN+rVV10, 0.35 (39%) in optB88-vdW and 0.16 (18%) in RPBE. On average rev-vdW-DF2 put the 7 from the gas 0.56 eV (77%) too low, the 5 splittings on the surface 0.29 eV (31%) too low and the 3 recombinations 0.28 eV (22%) too high. In rev-vdW-DF2, 29 differences between them of over 0.2 eV (0.87 on average) were 58% off, and 86% had the right sign. So rev-vdW-DF2 missed our pass mark (0.2 eV and 25%, with differences under 50% off and 85% right in sign). RPBE met it. Trends between faces are barely tested. No measured case had a halogen, a precursor or a large ligand, or was on Mo or a silicide.", "A random 162 steps were searched again on PET-MAD alone, about three times as hard and from another seed. In rev-vdW-DF2 its top was over 0.1 eV lower (about 14% of a typical barrier) in 24, and that much higher in 11. Only 10 of the lower ones were converged saddles that lead to the products, and those were at most 0.5 eV lower.", "As a test of the program alone, VASP made r²SCAN+rVV10 single points on the same structures for 1099 steps of smaller fragments without spin. Its barriers differed from our DFT code's by a mean 0.004 eV (0.6% of their mean size), and by at most 0.03."], "outcome": "The top is a saddle that was converged on DFT's forces, with a negative curvature along its mode. DFT relaxations from its two sides gave the structures before and after it. Those could stop at 0.05 eV/Å, so either may be a shelf and no true minimum.", "top_above_the_reactants_eV": {"rev-vdW-DF2": 1.16, "r²SCAN+rVV10": 1.12, "optB88-vdW": 1.14, "RPBE": 1.24, "range": "0.12 eV, 10% of their mean size (0.04 eV without RPBE)"}, "reaction_energy_eV": {"rev-vdW-DF2": -0.05, "r²SCAN+rVV10": -0.09, "optB88-vdW": -0.1, "RPBE": -0.01, "range": "0.09 eV, of values near zero (0.05 eV without RPBE)", "signs": "too near zero to tell"}, "rates": {"about": "By transition-state theory, at kT/h over the highest in free energy of the top and the two sides, with no tunnelling, diffusion or count of equivalent paths. Where two fragments meet, a constant is per site, and is to be multiplied by both coverages. The adsorbate's atoms vibrate harmonically on a rigid slab, with imaginary modes and those under 50 cm⁻¹ raised to that, which understates the entropy of what is loosely bound.", "°C": [200, 300, 400], "forward": {"rev-vdW-DF2_zero_point_change_to_the_top_eV": -0.15, "rev-vdW-DF2_prefactor_over_the_top_at_300_°C_per_s": "2.2e+13", "log10_rate_constant_per_s": {"rev-vdW-DF2": [2.4, 4.4, 5.8], "r²SCAN+rVV10": [2.9, 4.7, 6.1], "optB88-vdW": [2.7, 4.6, 6.0], "RPBE": [1.6, 3.7, 5.2], "range": [1.3, 1.0, 0.9], "range_without_RPBE": [0.5, 0.3, 0.3]}}, "backward": {"rev-vdW-DF2_zero_point_change_to_the_top_eV": 0.0, "rev-vdW-DF2_prefactor_over_the_top_at_300_°C_per_s": "2.0e+13", "log10_rate_constant_per_s": {"rev-vdW-DF2": [0.3, 2.6, 4.2], "r²SCAN+rVV10": [0.3, 2.6, 4.2], "optB88-vdW": [0.0, 2.3, 4.0], "RPBE": [0.0, 2.3, 4.0], "range": [0.3, 0.3, 0.2], "range_without_RPBE": [0.3, 0.3, 0.2]}}}, "in_rev-vdW-DF2": {"apart": {"CH3CCHCCH2*": "C to 1 Al; C to 2 Al (×2)", "CH3CCHCCH*": "C to 2 Al (×3); C to 1 Al", "H*": "H to 1 Al"}, "along_the_path": {"before": {"eV_against_the_top_on_the_structures_mesh": -0.59, "parting_C1–H2_Å": 1.11, "bonded": "C to 1 Al (×2); C to 2 Al (×2)"}, "top": {"eV_against_the_top_on_the_structures_mesh": 0.0, "parting_C1–H2_Å": 1.74, "bonded": "C to 2 Al (×2); H to 1 Al; C to 1 Al (×2)"}, "after": {"eV_against_the_top_on_the_structures_mesh": -0.82, "parting_C1–H2_Å": 4.29, "bonded": "C to 2 Al (×3); H to 1 Al; C to 1 Al"}}, "at_the_top": {"bonds_to_the_slab_Å": {"C1–Al(s)": [2.07, 2.51], "H2–Al(s)": [1.67], "C4–Al(s)": [1.98, 2.08], "C5–Al(s)": [2.46], "C7–Al(s)": [2.06]}, "own_bonds_Å": {"C1–C4": 1.43, "C4–C5": 1.46, "C5–C7": 1.39, "C7–C8": 1.51}, "bader_charge_e": -3.13, "bader_charges_e": {"C1": -0.7, "C4": -1.09, "C5": -0.12, "C7": -0.74, "C8": 0.01}, "work_function_eV": {"clean": 3.87, "with_it": 3.77}, "largest_move_of_a_slab_atom_Å": 0.39, "wavenumbers_cm-1": "758i 60 117 165 212 229 274 330 347 398 444 534 566 709 844 910 949 989 1015 1068 1130 1236 1270 1340 1400 1411 1430 1596 2877 2902 2925 2931 2965", "structure_Å": "C1 0.00 0.00 1.64; H2 0.47 1.66 1.82; H3 0.34 -0.05 2.69; C4 -1.41 -0.03 1.36; C5 -2.46 0.47 2.25; H6 -2.10 0.81 3.24; C7 -3.79 0.71 1.95; C8 -4.61 1.36 3.03; H9 -5.11 2.28 2.67; H10 -4.01 1.64 3.92; H11 -5.43 0.70 3.36; Al(s) 1.18 -0.78 0.13; Al(s) 0.57 1.96 0.18; Al(s) -2.26 1.20 -0.09; Al(s) -1.62 -1.44 -0.02; Al(s) -4.81 0.50 0.17"}}, "run_times": ["a search for a fragment's poses with the learned potential PET-MAD (101 atoms): 744 s on 16 vCPUs (Intel Xeon).", "a search for a step's saddles with the learned potential PET-MAD (101 atoms): 728 s on 16 vCPUs (AMD EPYC).", "rev-vdW-DF2 search for a saddle and its ends in our DFT code, with the learned potential PET-MAD choosing the steps, 2 runs (101 atoms): 1,282 to 1,486 s each on 16 vCPUs (AMD EPYC, Intel Xeon).", "rev-vdW-DF2 relaxation of a slab in our DFT code (90 atoms): 31 s on 16 vCPUs (AMD EPYC).", "rev-vdW-DF2 single point on a slab in our DFT code, with a search for lower electronic states, 3 runs (90 to 101 atoms): 43 to 857 s each on 16 vCPUs (Intel Xeon).", "r²SCAN+rVV10 single point on a slab in our DFT code, with a search for lower electronic states, 2 runs (90 to 101 atoms): 135 to 276 s each on 16 vCPUs (AMD EPYC, Intel Xeon).", "optB88-vdW single point on a slab in our DFT code, with a search for lower electronic states, 2 runs (90 to 101 atoms): 32 to 142 s each on 16 vCPUs (AMD EPYC, Intel Xeon).", "RPBE single point on a slab in our DFT code, with a search for lower electronic states, 2 runs (90 to 101 atoms): 42 to 118 s each on 16 vCPUs (AMD EPYC, Intel Xeon).", "searches for saddles and their ends with a learned potential, and not DFT (101 atoms): 22 s on one shared H100.", "rev-vdW-DF2 force constants of an adsorbate by finite differences in our DFT code, 2 runs (101 atoms): 443 to 1,325 s each on 16 vCPUs (AMD EPYC, Intel Xeon)."]}